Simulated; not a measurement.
{"series": "Al(CH3)3Cl* + NiCl* → Al(CH3)2Cl* + Ni(CH3)Cl*, on the clean faces of conductors", "what_changes": "the face", "about": "These values are gathered from the members' own records, and the series may have further members that aren't given here. A pair of members is compared in the methods that have both. The methods disagree on it if two put it in opposite orders, each by more than any stated margin, and it's otherwise too close to tell if one is within that margin. Signs are counted likewise. A percentage is null where the mean size is within the margin. Agreement between methods doesn't show that they're right.", "quantities": [{"quantity": "the reaction's energy, in eV", "methods_and_checks": ["Plane-wave PAW DFT. rev-vdW-DF2 made the structures and vibrations, from starts that learned potentials proposed, and r²SCAN+rVV10, optB88-vdW and RPBE are single points on those structures. optB88-vdW is close kin to rev-vdW-DF2, so their agreement shows little, and RPBE has no dispersion, so it binds large fragments too weakly. A star marks what is adsorbed. Each fragment is alone in its cell on a clean face, where a film that grows is crowded and rough. Energies are electronic, with no zero-point energy unless they say so. Against 9 binding energies of H, O and small molecules on Ru, Rh and Ir, derived from measurements, the mean absolute error was 0.33 eV (29% of the mean size) in rev-vdW-DF2, 0.49 (43%) in r²SCAN+rVV10, 0.33 (29%) in optB88-vdW and 0.29 (25%) in RPBE. In rev-vdW-DF2, all of them were too strong. RPBE's error is mostly that of NH₃ and two alkanes, which it binds too weakly or not at all. In rev-vdW-DF2, 7 differences between them of over 0.2 eV (0.61 on average) were 25% off, and 100% had the right sign. So rev-vdW-DF2 missed our pass mark (0.2 eV and 25%, with differences under 50% off and 85% right in sign). Trends between faces are barely tested. No measured case had a halogen, a precursor or a large ligand, or was on Mo or a compound. In all 26 whole reactions that were checked against tabulated enthalpies (of metal halides, carbonyls and RuO₄), all four methods put the way from the gaseous precursor to the film too far uphill, by a mean 1.6 to 1.9 eV a molecule (47% to 57% of the mean size). Their spread doesn't show this error, and how it's shared among the steps is unknown."], "members": [{"member": "Ni(111)", "note": "Al(CH3)3Cl* is 0.83 eV higher in rev-vdW-DF2 in the lowest pose found with no bond past the usual limit. Al(CH3)2Cl* has a pose 0.14 eV lower in rev-vdW-DF2 that counts as broken, though its Al–C distance is only 2.81 Å, so its energy depends on where a bond is taken to end.", "rev-vdW-DF2": -0.47, "r²SCAN+rVV10": -0.31, "optB88-vdW": -0.49, "RPBE": -0.56}, {"member": "NiAl(100)", "rev-vdW-DF2": -0.64, "r²SCAN+rVV10": -0.68, "optB88-vdW": -0.64, "RPBE": -0.75}, {"member": "NiAl(110)", "rev-vdW-DF2": -0.89, "r²SCAN+rVV10": -1.04, "optB88-vdW": -0.8, "RPBE": -0.67}, {"member": "Ni₂Al₃(10-11)", "rev-vdW-DF2": -0.47, "r²SCAN+rVV10": -0.54, "optB88-vdW": -0.42, "RPBE": -0.3}]}, {"quantity": "the barrier, as the rise from the reactants to the highest of them, the top and the products, in eV"}]}